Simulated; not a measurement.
{"formula": "LiGa", "space_group": "Fd-3m", "property": "electron–phonon coupling and superconductivity", "method": {"name": "Harmonic phonons and their coupling to the electrons by linear response in r²SCAN, without spin–orbit coupling, and then the isotropic Eliashberg equations, with an assumed μ* of 0.13, the conventional value (arXiv:cond-mat/9604124), which we take at the phonons' root mean square energy", "program": "dft", "known_error": "In our tests on 39 superconductors it gave 0.3 to 5.5 times the measured transition temperature, and typically 1.3 times, on 20 its λ was typically 1.5 times the value inferred from experiment, and a few metals that hardly superconduct, or don't, got transitions of up to 12 K."}, "notes": ["The mesh of phonons stands for a supercell 13 Å wide. The electrons' smearing of 0.4 eV, with which the phonons were calculated, can hide a weak charge-density wave. For the sums over the Fermi surface, the phonons and their coupling were interpolated onto a much denser mesh.", "A transition temperature of zero means that none was found down to 0.1 K."], "caution": "Some of these results are doubtful; see the notes after them.", "structure": {"origin_choice": 2, "cell": {"a": 6.171}, "sites": [["Li", "8a", 0.125, 0.125, 0.125], ["Ga", "8b", 0.375, 0.375, 0.375]], "relaxed_in": "r²SCAN", "starting_structure": "a measured one from the Crystallography Open Database"}, "values": {"electron_phonon_coupling_lambda": 0.22, "lambda_by_the_element_that_moves": {"Li": 0.05, "Ga": 0.18}, "three_lowest_branches_share_of_lambda_percent": 42, "most_strongly_coupled_share_of_the_zone_that_gives_half_of_lambda_percent": 4, "superconducting_temperature_K": 0.0, "superconducting_temperature_at_other_mu_star_K": {"0.10": 0, "0.16": 0}, "superconducting_temperature_anisotropic_K": 0.0, "sommerfeld_coefficient_with_phonon_enhancement_mJ_per_K2_per_mol_of_formula_units": 0.66, "states_of_both_spins_at_fermi_level_per_eV_per_atom": 0.11, "plasma_energy_eV": 2.0, "root_mean_square_fermi_speed_1e6_m_per_s": 0.45, "coupling_weighted_logarithmic_mean_phonon_energy_meV": 14, "coupling_weighted_root_mean_square_phonon_energy_meV": 21, "lambda_times_mean_square_phonon_energy_meV2": 100, "phonon_energy_below_which_half_of_lambda_lies_meV": 19, "highest_phonon_energy_meV": 51}, "ground_state": {"method": "r²SCAN", "program": "dft", "energy_above_hull_meV_per_atom": 11, "magnetic_order": "none"}, "notes_on_the_results": {"notes": ["With an eighth of the points on the mesh for the Fermi surface, λ comes out 4% lower. The density of states on the mesh for the Fermi surface is 6% above the converged one, so λ is probably about as much too high. The figure that is given for the states at the Fermi level is the converged one, and not the mesh's. The phonons' own mesh wasn't refined. The phonons were calculated directly at none of the wavevectors that would double the primitive cell, so an instability there could be missed."]}, "run_times": {"this_property": ["r²SCAN single point (4 atoms, 6×6×6 k-mesh): 4 s on 4 vCPUs (Intel Xeon).", "r²SCAN relaxation, 2 runs (4 atoms, 2 steps): 6 s (9×9×9 k-mesh) and 11 s (15×15×15 k-mesh) on 4 vCPUs (Intel Xeon).", "r²SCAN DFPT electron–phonon coupling with its ground state, Boltzmann resistivity and Eliashberg equations (4 atoms, 9×9×9 k-mesh, 3×3×3 q-mesh, 22×22×22 fine k- and q-mesh): 5.7 min on 16 vCPUs (Intel Xeon).", "Together these used 93 vCPU-minutes."]}}